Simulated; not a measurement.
{"formula": "Ni3N", "space_group": "P6_322", "property": "barrier to an atom's migration", "of": {"atom": "N", "mechanism": "interstitial", "path": "the easiest that leads in all three directions"}, "method": {"name": "r²SCAN in a supercell, on paths from nudged elastic bands in the learned potential PET-MAD", "program": "The DFT code, with UPET 0.3.1 and ASE 3.30 for the paths", "known_error": ""}, "notes": ["The barrier is the least energy, above the lowest form of one isolated interstitial, at which the hops that were found join into one network in three directions. The energy to make the interstitial, its binding to other defects, and zero-point motion are left out.", "The supercell has 72 atoms and repeats every 9.0 Å, with the crystal's lattice held. The interstitial is neutral, since the crystal is a metal.", "The potential's own figures, the hops' lengths and the size corrections come from structures that the learned potential PET-MAD relaxed and DFT didn't. The potential was trained on r²SCAN.", "Each energy has its own size correction, for the strain between the defect and its periodic copies, which the potential finds in a cell of 288 atoms.", "The limiting hop is that of DFT's path, and needn't be the one that sets the potential's own barrier.", "The search follows a limited number of forms and hops, and can miss a lower path.", "Fixed settings of the search for hops, unless a run says otherwise: BFGS relaxes the defect's forms to 0.015 eV/Å or for 150 steps, whichever comes first. Each hop is first relaxed halfway along, in up to 5 of the roomiest ways past the atoms in between. Only hops that may bear on a barrier, and a few more, get a band, by one of those ways. Another way gets one only if its middle lies below that band's top, so a lower way can be missed. A band starts with 5 to 9 images between its ends, and has springs of 1 eV/Å² and the improved tangent. FIRE moves it to 0.3 eV/Å or for 25 steps, and then, with its top image climbing and looser limits for the others, to 0.04 eV/Å or for 80 steps. A band that passes a resting place is split there. A top image that hasn't settled is then moved on its own, by BFGS. A hop is given up if its ends relax to other places, if over 0.12 eV/Å is left on its top image, or if an atom jumps over 2.2 Å between images. In a larger cell BFGS relaxes each form and saddle to 0.01 eV/Å or for 110 steps, with a saddle kept from moving along its unstable mode, or along its band if none is found. It counts as lost there if its fastest atom's distance to one of its 4 nearest neighbours changes by over 0.3 Å. Any band still running 120 minutes into the search is stopped, and so is any relaxation at 180 minutes.", "Fixed settings of the denser bands in PET-MAD: up to 12 hops that still have no saddle, and may decide the easiest path or the barrier that was asked for, get such bands from two starts, and keep the lower. Those have 7 to 35 images between their ends, whatever number the run has set, and springs of 5 eV/Å². FIRE moves them whole for up to 250 steps, and only then do their top images climb, by BFGS. They are given up 220 minutes into the search, and in this potential the search's other two limits on time are 180 minutes longer than usual.", "Fixed settings of DFT's correction of a hop: it takes up to 10 quasi-Newton steps, which start from the potential's force constants and move no atom over 0.2 Å. They end once the next is predicted to change the energy by under 0.02 eV, or 0.06 after the last that is allowed, and that change is added. A saddle whose first forces reach 0.15 eV/Å (rms) is also tested by a step off it, if any step is left."], "caution": "Some of these results are doubtful; see the notes after them.", "structure": {"cell": {"a": 4.574, "c": 4.238}, "sites": [["Ni", "6g", 0.329, 0, 0], ["N", "2c", "1/3", "2/3", 0.25]], "relaxed_in": "r²SCAN", "starting_structure": "a calculated one from the Materials Project"}, "values": {"barrier_in_all_three_directions_eV": 1.61, "hops_calculated_in_DFT": [{"between": "two like interstitial sites", "atoms_move_in_step": false, "atoms_move_by_Å": [3.4, 3.37], "saddle_above_the_lowest_form_eV": 1.61}, {"between": "two like interstitial sites", "atoms_move_in_step": false, "atoms_move_by_Å": [3.39, 2.64], "saddle_above_the_lowest_form_eV": 1.72}], "neighbours_of_the_atom_that_moves_farthest": {"at_the_limiting_saddle": "3 Ni at 1.75 Å", "nearest_other_atom_there": "Ni at 2.58 Å", "nearest_Ni_there_had_they_not_moved": "1.50 Å", "nearest_Ni_when_it_is_on_its_lattice_site": "6 at 1.86 Å"}, "size_correction_in_the_barrier_eV": -0.06, "by_the_learned_potential_alone": {"barrier_in_all_three_directions_eV": 1.61, "energies_along_the_limiting_hop_without_size_correction_eV": [0.0, 0.49, 1.67, 0.52, 0.0, 0.99, 1.31, 1.65, 0.48, 1.69, 1.31, 1.04, 0.0, 0.56, 1.78, 0.54, 0.0], "limiting_hop_bows_by_Å": 1.7}}, "ground_state": {"method": "r²SCAN", "program": "dft", "energy_above_hull_meV_per_atom": 31, "magnetic_order": "none"}, "notes_on_the_results": {"notes": ["As the potential relaxes it, without DFT, the interstitial is at (0.00, 0.00, 0.25), with 6 Ni at 1.88 Å and 3 N at 2.76 Å.", "In the potential, and before any correction for the cell's size, the limiting hop has a resting place on the way, 1.78 eV below the saddle.", "On the potential's interstitial and saddle, r²SCAN found forces of 0.10 eV/Å (rms). Relaxing them in r²SCAN moved atoms by up to 0.03 Å. That took 1 step for the interstitial and 1 step for the saddle.", "Of 9 candidate hops, the potential has a finished band for 7. With no correction for the cell's size, it has the limiting hop's top at 1.78 eV. The lowest hops that this calculation left to the potential are one of 2.12 Å along c, with its top at 1.67 eV; one in which 2 atoms move, but not in step, by 3.39 and 3.37 Å, at 2.09 eV; one in which 2 atoms move together, by 2.64 and 2.64 Å, at 2.40 eV. Those with no finished band include one of 5.04 Å along ⟨201⟩, whose roughly relaxed middle lies at 2.22 eV.", "The limiting hop has another hump, at 1.69 eV in the potential, which DFT didn't calculate, so the barrier may be higher.", "The easiest path, which crosses the crystal along c, takes 1.58 eV, by a calculation that rests partly on structures which only the potential relaxed.", "In the supercell the potential has 1.67 eV for the saddle that limits its own easiest path, and on the same structures, with no atom moved, a second potential, PET-OMat, has 1.27 eV."]}, "run_times": {"this_property": ["The learned potential PET-MAD, relaxations and nudged elastic bands for an interstitial's hops, then single points of the smaller cell in PET-OMat (73 atoms, at least 7 paths, minima and saddles relaxed again with 289 atoms): 1.9 h on 16 vCPUs (Intel Xeon).", "The learned potential PET-MAD, finite-difference Hessian to precondition DFT's steps, 3 runs (73 atoms): 66 to 97 s each on 4 vCPUs (AMD EPYC), summing to 3.8 min.", "r²SCAN single point (73 atoms, 100 k-points): 1.9 min on 16 vCPUs (AMD EPYC).", "r²SCAN single point, 5 runs (73 atoms, 100 k-points): 84 s to 3.2 min each on 16 vCPUs (AMD EPYC), summing to 13 min.", "Together these used 35 vCPU-hours."]}}